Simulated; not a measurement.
{"formula": "ScHfCo4", "space_group": "F-43m", "property": "magnetic ordering temperature, exchange couplings and magnons", "method": {"name": "r²SCAN linear response, with a classical Monte Carlo", "program": "The DFT code and UppASD 6.0.2"}, "notes": ["The spins are turned slightly, with all the electrons free to relax, and the energy is mapped on E = −Σ J e·e over pairs of unit vectors, so a positive J favours parallel spins.", "The Curie–Weiss temperature is much rougher than an ordering temperature, and can have the wrong sign where couplings compete.", "A coupling's neighbours are the number of such pairs that an atom of its first site has, on average.", "The values leave out spin–orbit coupling.", "The remaining notes are on the crystal's structure and ground state.", "r²SCAN puts the magnetic metals Cr, Fe and Co too low in energy beside many of their compounds, so one that has been made can seem unstable, most of all where that element is among its competing phases.", "r²SCAN can give a metal moments that are too large, or that the real one lacks, and can choose the wrong order."], "caution": "Some of these results are doubtful; see the notes after them.", "values": {"curie_temperature_K": 617, "mean_field_temperature_K": 954, "curie_weiss_temperature_K": 954, "model_keeps_the_order": true, "magnon_bandwidth_meV": 673, "spin_wave_stiffness_meV_Å2": 317, "exchange_stiffness_pJ_per_m": 6.3, "mean_spins_with_what_they_induce_μB": {"Co": 1.01}, "chief_couplings": [{"pair": "Co–Co", "distance_Å": 2.43, "neighbours": 6, "J_meV": 37.8}, {"pair": "Co–Co", "distance_Å": 4.21, "neighbours": 12, "J_meV": 4.1}, {"pair": "Co–Co", "distance_Å": 4.87, "neighbours": 6, "J_meV": -1.7}, {"pair": "Co–Co", "distance_Å": 4.87, "neighbours": 6, "J_meV": 0.7}, {"pair": "Co–Co", "distance_Å": 5.44, "neighbours": 6, "J_meV": -0.8}, {"pair": "Co–Co", "distance_Å": 5.44, "neighbours": 6, "J_meV": -0.5}, {"pair": "Co–Co", "distance_Å": 7.3, "neighbours": 12, "J_meV": -0.7}, {"pair": "Co–Co", "distance_Å": 7.3, "neighbours": 6, "J_meV": 0.4}]}, "structure": {"cell": {"a": 6.882}, "sites": [["Sc", "4a", 0, 0, 0], ["Hf", "4c", 0.25, 0.25, 0.25], ["Co", "16e", 0.6249, 0.6249, 0.6249]], "relaxed_in": "r²SCAN", "starting_structure": "a calculated one from the Alexandria database"}, "ground_state": {"method": "r²SCAN", "program": "dft", "energy_above_hull_meV_per_atom": 18, "magnetic_order": "ferromagnetic"}, "notes_on_the_results": {"notes": ["In this calculation it is a metal. The moments on Sc (0.43 μB) and Hf (0.52 μB) count as induced, and not as spins. Induced moments are by Hirshfeld's partitioning.", "All of one atom's couplings add up to: Co +247 meV. The model fades them out between 12 and 24 Å, and each sum is of the faded ones, though the chief couplings are given whole.", "In the model this order is stable against every small turn, so no spiral, canting or other order lies lower.", "Moments this small change their size as they turn, which the model leaves out, so the temperatures may be wrong by a factor of two or more.", "The magnons are from linear spin-wave theory without anisotropy. The higher magnons would be broadened by the electrons' spin flips. The model holds these small moments at a fixed size, so its magnons may be far off.", "The response is on a k-mesh of 1,000 points, with a smearing of 0.1 eV.", "A metal's distant couplings converge slowly. In our test on 142 metals of up to 16 atoms, by the force theorem, a k-mesh 1.5 times as fine, with the couplings faded out by 36 Å, changed the mean-field temperature by a median 1%. It changed those stiffnesses and magnon speeds that we would give as values by a median 3%, and one in ten by over 14%, and it reversed the order's stability against small turns in 9 of the metals."]}, "run_times": {"this_property": ["r²SCAN single point (6 atoms, 6×6×6 k-mesh, spin-polarised, light settings): 7 s on 4 vCPUs (AMD EPYC).", "r²SCAN single point with exchange couplings (6 atoms, 10×10×10 k-mesh, spin-polarised): 9.4 min on 8 vCPUs (Intel Xeon).", "UppASD, classical Heisenberg Monte Carlo temperature scan with the model's ground state and spin waves (4 spins and 5,720 couplings per cell, supercells of some thousands of spins): 9.3 min on 4 vCPUs (AMD EPYC).", "Together these used 1.9 vCPU-hours."]}}